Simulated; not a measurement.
{"formula": "Cs2BaCaBr6", "space_group": "Pmmn", "property": "electric field gradients and quadrupole couplings", "method": {"name": "r²SCAN+rVV10", "program": "dft", "known_error": "In our tests on 74 crystals, 83 quadrupole couplings of various elements lay typically 10% from the measured ones, and within 25% four times in five, though small ones can be far off."}, "notes": ["The gradients are for atoms at rest. Vzz is the tensor's principal value of largest size. A coupling is the size of eQVzz/h, for the isotope's tabulated quadrupole moment Q (Stone, IAEA, INDC(NDS)-0833, 2021). A site's number counts its element's sites in the structure's order.", "The remaining notes are on the crystal's structure and ground state.", "The gap of a halide in r²SCAN+rVV10 is typically 25 to 35% too narrow, by our tests."], "caution": "Some of these results are doubtful; see the notes after them.", "structure": {"origin_choice": 2, "cell": {"a": 8.185, "b": 11.825, "c": 8.673}, "sites": [["Cs", "4e", 0.25, 0.0234, 0.2082], ["Ba", "2a", 0.25, 0.25, 0.7206], ["Ca", "2b", 0.25, 0.75, 0.7743], ["Br", "4e", 0.25, 0.5102, 0.7796], ["Br", "4f", 0.0037, 0.25, 0.4471], ["Br", "4f", 0.5109, 0.25, 0.986]], "relaxed_in": "r²SCAN+rVV10", "starting_structure": "a calculated one from the Alexandria database"}, "values": {"sites": {"Cs": {"Vzz_1e21_V_per_m2": 1.99, "asymmetry": 0.95, "isotope": "133Cs", "quadrupole_coupling_size_MHz": 0.165, "highest_NQR_line_MHz": 0.032}, "Ba": {"Vzz_1e21_V_per_m2": -3.39, "asymmetry": 0.75, "isotope": "137Ba", "quadrupole_coupling_size_MHz": 19.4, "highest_NQR_line_MHz": 10.5}, "Ca": {"Vzz_1e21_V_per_m2": -0.037, "asymmetry": 0.66, "isotope": "43Ca", "quadrupole_coupling_size_MHz": 0.036, "highest_NQR_line_MHz": 0.007}, "Br1": {"Vzz_1e21_V_per_m2": 4.61, "asymmetry": 0.38, "Vzz_axis": "along its bonds to Ba and Ca", "isotope": "79Br", "quadrupole_coupling_size_MHz": 34.4, "highest_NQR_line_MHz": 17.6}, "Br2": {"Vzz_1e21_V_per_m2": 4.69, "asymmetry": 0.2, "Vzz_axis": "along its bonds to Ba and Ca", "isotope": "79Br", "quadrupole_coupling_size_MHz": 35.0, "highest_NQR_line_MHz": 17.6}, "Br3": {"Vzz_1e21_V_per_m2": 4.65, "asymmetry": 0.1, "Vzz_axis": "along its bonds to Ba and Ca", "isotope": "79Br", "quadrupole_coupling_size_MHz": 34.7, "highest_NQR_line_MHz": 17.4}}}, "ground_state": {"method": "r²SCAN+rVV10", "program": "dft", "energy_above_hull_meV_per_atom": 66, "magnetic_order": "none"}, "notes_on_the_results": {"notes": ["By Löwdin's projections, Br1's p orbital along the axis of Vzz holds 1.79 electrons, and the two across it 1.85 each on average; Br2's p orbital along the axis of Vzz holds 1.79 electrons, and the two across it 1.86 each on average; Br3's p orbital along the axis of Vzz holds 1.79 electrons, and the two across it 1.85 each on average. These counts move charge from anions to cations, so they compare only between sites with like neighbours, and to about 0.03 electron. In our tests an imbalance of under 0.2 electron followed the gradient poorly.", "Where the asymmetry is near 1, Vzz's sign and axis say little."]}, "run_times": {"this_property": ["r²SCAN+rVV10 single point with electric field gradients (20 atoms, 72 k-points): 43 s on 16 vCPUs (Intel Xeon).", "r²SCAN+rVV10 single point (20 atoms, 72 k-points): 33 s on 16 vCPUs (Intel Xeon).", "Together these used 20 vCPU-minutes."]}}